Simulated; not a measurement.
{"formula": "C21H14N2O2", "space_group": "P-1", "property": "electric field gradients and quadrupole couplings", "method": {"name": "r²SCAN+rVV10", "program": "dft", "known_error": "In our tests on 74 crystals, 83 quadrupole couplings of various elements lay typically 10% from the measured ones, and within 25% four times in five, though small ones can be far off."}, "notes": ["The gradients are for atoms at rest. Vzz is the tensor's principal value of largest size. A coupling is the size of eQVzz/h, for the isotope's tabulated quadrupole moment Q (Stone, IAEA, INDC(NDS)-0833, 2021). A site's number counts its element's sites in the structure's order.", "Our tests had no ²H, and no ¹⁴N in a molecule. Where water or a CH₃, NH₃ or NH₄ group turns, a measured coupling is an average, and can be far smaller."], "caution": "Some of these results are doubtful; see the notes after them.", "structure": {"cell": {"a": 8.212, "b": 8.629, "c": 11.226, "alpha": 76.77, "beta": 83.88, "gamma": 75.1}, "sites": [["C", "2i", -0.0045, 0.2876, 0.0636], ["C", "2i", 0.0427, 0.7202, 0.8115], ["C", "2i", 0.0783, 0.2906, 0.2603], ["C", "2i", 0.1525, 0.3047, 0.0099], ["C", "2i", 0.1665, 0.7045, 0.4155], ["C", "2i", 0.1844, 0.862, 0.384], ["C", "2i", 0.2225, 0.4349, 0.5516], ["C", "2i", 0.2356, 0.3152, 0.208], ["C", "2i", 0.2493, 0.5923, 0.5168], ["C", "2i", 0.2719, 0.3193, 0.082], ["C", "2i", 0.2872, 0.9134, 0.4529], ["C", "2i", 0.2708, 0.1609, 0.682], ["C", "2i", 0.3004, 0.3208, 0.6502], ["C", "2i", 0.3603, 0.6412, 0.5842], ["C", "2i", 0.3738, 0.8066, 0.5487], ["C", "2i", 0.3551, 0.0446, 0.7734], ["C", "2i", 0.4171, 0.3638, 0.7165], ["C", "2i", 0.4338, 0.4407, 0.2471], ["C", "2i", 0.4458, 0.525, 0.6833], ["C", "2i", 0.4943, 0.763, 0.1918], ["C", "2i", 0.475, 0.0837, 0.8355], ["H", "2i", 0.0522, 0.2826, 0.3578], ["H", "2i", 0.0907, 0.6616, 0.3626], ["H", "2i", 0.1221, 0.9465, 0.3059], ["H", "2i", 0.1654, 0.7344, 0.7725], ["H", "2i", 0.1403, 0.3996, 0.4987], ["H", "2i", 0.178, 0.3085, 0.9129], ["H", "2i", 0.1816, 0.133, 0.6304], ["H", "2i", 0.3011, 0.0387, 0.428], ["H", "2i", 0.3332, 0.9224, 0.7978], ["H", "2i", 0.3952, 0.3318, 0.0419], ["H", "2i", 0.3971, 0.7427, 0.1438], ["H", "2i", 0.4088, 0.5219, 0.1575], ["H", "2i", 0.4548, 0.8479, 0.5978], ["H", "2i", 0.4533, 1.0103, 0.0952], ["O", "2i", 0.0959, 0.724, 0.1205], ["O", "2i", 0.2777, 0.7118, 0.9659], ["N", "2i", 0.1332, 0.7175, 0.0124], ["N", "2i", 0.3484, 0.3307, 0.2852]], "relaxed_in": "r²SCAN+rVV10", "starting_structure": "a measured one from the Crystallography Open Database"}, "values": {"sites": {"C1": {"Vzz_1e21_V_per_m2": -2.77, "asymmetry": 0.9}, "C2": {"Vzz_1e21_V_per_m2": 3.33, "asymmetry": 0.25}, "C3": {"Vzz_1e21_V_per_m2": 2.61, "asymmetry": 0.17}, "C4": {"Vzz_1e21_V_per_m2": 3.43, "asymmetry": 0.24}, "C5": {"Vzz_1e21_V_per_m2": 2.84, "asymmetry": 0.37}, "C6": {"Vzz_1e21_V_per_m2": 3.16, "asymmetry": 0.2}, "C7": {"Vzz_1e21_V_per_m2": 3.4, "asymmetry": 0.2}, "C8": {"Vzz_1e21_V_per_m2": 3.05, "asymmetry": 0.74}, "C9": {"Vzz_1e21_V_per_m2": 2.84, "asymmetry": 0.19}, "C10": {"Vzz_1e21_V_per_m2": 2.46, "asymmetry": 0.17}, "C11": {"Vzz_1e21_V_per_m2": 3.25, "asymmetry": 0.16}, "C12": {"Vzz_1e21_V_per_m2": 2.9, "asymmetry": 0.38}, "C13": {"Vzz_1e21_V_per_m2": 2.86, "asymmetry": 0.2}, "C14": {"Vzz_1e21_V_per_m2": 2.76, "asymmetry": 0.18}, "C15": {"Vzz_1e21_V_per_m2": 3.09, "asymmetry": 0.33}, "C16": {"Vzz_1e21_V_per_m2": 3.11, "asymmetry": 0.18}, "C17": {"Vzz_1e21_V_per_m2": 2.93, "asymmetry": 0.12}, "C18": {"Vzz_1e21_V_per_m2": 3.77, "asymmetry": 0.28}, "C19": {"Vzz_1e21_V_per_m2": 1.83, "asymmetry": 0.24}, "C20": {"Vzz_1e21_V_per_m2": 2.9, "asymmetry": 0.33}, "C21": {"Vzz_1e21_V_per_m2": 3.21, "asymmetry": 0.16}, "H1": {"Vzz_1e21_V_per_m2": 2.88, "asymmetry": 0.06, "isotope": "2H", "quadrupole_coupling_size_MHz": 0.199, "highest_NQR_line_MHz": 0.153}, "H2": {"Vzz_1e21_V_per_m2": 2.84, "asymmetry": 0.07, "isotope": "2H", "quadrupole_coupling_size_MHz": 0.197, "highest_NQR_line_MHz": 0.151}, "H3": {"Vzz_1e21_V_per_m2": 2.88, "asymmetry": 0.05, "isotope": "2H", "quadrupole_coupling_size_MHz": 0.199, "highest_NQR_line_MHz": 0.152}, "H4": {"Vzz_1e21_V_per_m2": 2.89, "asymmetry": 0.04, "isotope": "2H", "quadrupole_coupling_size_MHz": 0.2, "highest_NQR_line_MHz": 0.152}, "H5": {"Vzz_1e21_V_per_m2": 2.87, "asymmetry": 0.07, "isotope": "2H", "quadrupole_coupling_size_MHz": 0.199, "highest_NQR_line_MHz": 0.152}, "H6": {"Vzz_1e21_V_per_m2": 2.85, "asymmetry": 0.04, "isotope": "2H", "quadrupole_coupling_size_MHz": 0.197, "highest_NQR_line_MHz": 0.15}, "H7": {"Vzz_1e21_V_per_m2": 2.85, "asymmetry": 0.07, "isotope": "2H", "quadrupole_coupling_size_MHz": 0.197, "highest_NQR_line_MHz": 0.151}, "H8": {"Vzz_1e21_V_per_m2": 2.82, "asymmetry": 0.06, "isotope": "2H", "quadrupole_coupling_size_MHz": 0.195, "highest_NQR_line_MHz": 0.149}, "H9": {"Vzz_1e21_V_per_m2": 2.86, "asymmetry": 0.06, "isotope": "2H", "quadrupole_coupling_size_MHz": 0.198, "highest_NQR_line_MHz": 0.151}, "H10": {"Vzz_1e21_V_per_m2": 2.82, "asymmetry": 0.07, "isotope": "2H", "quadrupole_coupling_size_MHz": 0.195, "highest_NQR_line_MHz": 0.15}, "H11": {"Vzz_1e21_V_per_m2": 2.83, "asymmetry": 0.09, "isotope": "2H", "quadrupole_coupling_size_MHz": 0.195, "highest_NQR_line_MHz": 0.151}, "H12": {"Vzz_1e21_V_per_m2": 2.61, "asymmetry": 0.09, "isotope": "2H", "quadrupole_coupling_size_MHz": 0.18, "highest_NQR_line_MHz": 0.139}, "H13": {"Vzz_1e21_V_per_m2": 2.87, "asymmetry": 0.06, "isotope": "2H", "quadrupole_coupling_size_MHz": 0.198, "highest_NQR_line_MHz": 0.152}, "H14": {"Vzz_1e21_V_per_m2": 2.88, "asymmetry": 0.06, "isotope": "2H", "quadrupole_coupling_size_MHz": 0.199, "highest_NQR_line_MHz": 0.152}, "O1": {"Vzz_1e21_V_per_m2": -22.1, "asymmetry": 0.7, "isotope": "17O", "quadrupole_coupling_size_MHz": 13.7, "highest_NQR_line_MHz": 3.8}, "O2": {"Vzz_1e21_V_per_m2": -21.5, "asymmetry": 0.79, "isotope": "17O", "quadrupole_coupling_size_MHz": 13.3, "highest_NQR_line_MHz": 3.64}, "N1": {"Vzz_1e21_V_per_m2": -2.41, "asymmetry": 0.25, "Vzz_axis": "at 60° to its shortest bond (to O)", "isotope": "14N", "quadrupole_coupling_size_MHz": 1.19, "highest_NQR_line_MHz": 0.968}, "N2": {"Vzz_1e21_V_per_m2": -8.48, "asymmetry": 0.07, "Vzz_axis": "at 54° to its shortest bond (to C)", "isotope": "14N", "quadrupole_coupling_size_MHz": 4.19, "highest_NQR_line_MHz": 3.22}}}, "ground_state": {"method": "r²SCAN+rVV10", "program": "dft", "energy_above_hull_meV_per_atom": 289, "magnetic_order": "none"}, "notes_on_the_results": {"notes": ["By Löwdin's projections, N1's p orbital along the axis of Vzz holds 1.13 electrons, and the two across it 1.06 each on average; N2's p orbital along the axis of Vzz holds 1.57 electrons, and the two across it 1.17 each on average. These counts move charge from anions to cations, so they compare only between sites with like neighbours, and to about 0.03 electron. In our tests such counts followed large changes of a gradient, but not always those of about 10%.", "Where the asymmetry is near 1, Vzz's sign and axis say little.", "The remaining notes are on the crystal's structure and ground state.", "Its volume ends 7% smaller than in the measured structure from which it began. The calculation leaves out thermal and zero-point expansion.", "In our tests on crystals of molecules, so narrow a gap in r²SCAN+rVV10 was typically 25 to 40% narrower than HSE06's, which may itself be too narrow."]}, "run_times": {"this_property": ["r²SCAN+rVV10 single point with electric field gradients (78 atoms, 60 k-points): 49 s on 16 vCPUs (Intel Xeon).", "r²SCAN+rVV10 single point (78 atoms, 60 k-points): 62 s on 16 vCPUs (AMD EPYC).", "Together these used 30 vCPU-minutes."]}}